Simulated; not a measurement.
{"material": "amorphous SiO₂/largely crystalline HfO₂ with an oxide layer of 50% Nd and 50% Sc", "family": "dipole layers between amorphous silica and largely crystalline hafnia", "design": {"dopant": "Sc", "codopant": "Nd", "share": 50}, "added_cations_1e14_per_cm2": {"Nd": 3.63, "Sc": 3.63}, "method": "Learned potentials made this structure. NEP89 quenched the two films, and PET-MAD relaxed them, and then, with every mass set to 25 u, melted the middle of the stack at 5000 K, held it at 3200 K for 4.5 ps, cooled it to 1400 K in 9 ps and then to 100 K, and relaxed it. r²SCAN in our DFT code at 500 eV (PAW, Γ point, dipole correction) then relaxed it for up to 12 steps, towards 0.12 eV/Å. Atoms tagged 0 stayed where the potentials put them, and those tagged 2 moved as one body. The undoped stacks' and crystalline oxides' values were calculated beforehand in our DFT code, with the same PAW files. A threshold shift is the vacuum step of a blank, which is the same stack with a layer of HfO₂, less this stack's. The learned potential is poor for open 4f shells, so it melted La in place of Nd, and only the DFT relaxation tells the two apart. There Nd is trivalent, with its 4f electrons held in the core, so their levels are left out of the gap.", "check_against_measurements": "This method missed its check: for six elements, differences between mean shifts were 0.32 V off, where 0.25 was allowed and predicting no change gives 0.44. That supports a large change's direction, and not its size. The other quantities are unchecked. No measured shift was compared for Nd. Measured with Sc alone, in other stacks: −0.05 V for a whole film of its oxide, with fixed charge taken out (Adachi et al., ECS Transactions 11(4), 157, 2007).", "limits": "There is no silicon channel, gate metal or fixed charge, and the layer was put at the interface by hand. The potentials have no explicit long-range electrostatics. PET-MAD's energies favour large dipoles more than r²SCAN's do, so it probably exaggerates differences between layers. The slab's free faces can set its gap. The melt's height is fixed by an assumed volume for each oxide, which the added thickness mostly repeats.", "note": "This is one small glass. Its step scatters from glass to glass by 0.6 to 1.2 V, depending on the layer, so only the mean of many is a prediction. A state's shares are as our DFT code divides it among the atoms, and another division would give other shares.", "caution": "Some of these results are doubtful; see the notes after them.", "zero_of_the_shifts": "The blank only adds HfO₂ to HfO₂, which should shift nothing, yet its vacuum step lies 0.26 ± 0.05 V from that of the stack with no layer, for an unknown cause. So the zero of these shifts is unsure by about that much, and those from the blank were mostly more negative than the measured ones.", "threshold_shift_of_all_cells_V": {"mean": -0.433, "standard_error": 0.063, "cells": 128, "mean_from_the_stack_with_no_layer": -0.168}, "r2SCAN": {"vacuum_step_hafnia_less_silica_eV": -1.591, "slab_gap_eV": 4.074, "highest_filled_state_shares": {"O": 0.95, "Si": 0.04, "Hf": 0.0, "Sc": 0.0, "Nd": 0.01}, "lowest_empty_state_shares": {"O": 0.42, "Si": 0.0, "Hf": 0.37, "Sc": 0.02, "Nd": 0.19}, "threshold_shift_V": 0.129, "largest_force_left_eV_per_angstrom": 0.065, "dopants": {"Nd": {"effective_coordination_number": 5.1, "oxygen_bond_angstrom": 2.387, "share_of_its_oxygens_on_Si": 0.64, "share_of_its_oxygens_on_Hf": 0.41}, "Sc": {"effective_coordination_number": 5.17, "oxygen_bond_angstrom": 2.086, "share_of_its_oxygens_on_Si": 0.41, "share_of_its_oxygens_on_Hf": 0.59}}, "Si_O_Si_bridges": 41, "oxygens_on_one_Si": 14, "O_O_bonds": 0}, "structure_from_the_learned_potentials": {"cell_angstrom": [10.5, 10.5, 29.0], "elements": "O Si O O O O O O O O O O O Si Si Si O O Si Si O O O O Si Si O Si Si O Si O Si O O O O Si O Si Si O O O Si O O O O O Si O O O O O O O Si O Si O Si O O Si Si Si Si O O O Hf O O Hf Hf O O O O O O O O O O O O Hf O O O Hf O Hf O O O O O O Hf O Hf O O Hf Hf Hf O O Hf O O O Hf Hf O O O O Hf O Hf Hf O Hf O Hf O Hf O O Hf Hf O O O Hf O O O Hf O O O O Sc O O O Nd O Nd O Nd O O Sc Sc Sc Nd O", "tags": "01100111000100001100110111110001100100111000001010010110000111100011001111121122222111212221111211212221112211212222112211212122112221122211121211111111111111111111", "positions_angstrom": [[9.02, 7.674, 6.065], [8.02, 7.939, 12.166], [3.316, 7.503, 10.553], [6.569, 7.898, 8.675], [5.704, 0.952, 7.717], [2.288, 8.392, 12.674], [10.35, 4.871, 12.636], [2.639, 1.873, 9.455], [7.184, 9.766, 6.127], [5.627, 4.313, 5.499], [6.888, 3.154, 7.384], [1.374, 3.381, 11.168], [9.786, 10.264, 6.025], [10.114, 6.482, 6.403], [3.222, 9.884, 6.345], [6.782, 3.162, 5.756], [10.046, 6.128, 18.749], [9.049, 3.212, 14.372], [4.653, 4.762, 6.765], [9.652, 3.538, 6.04], [5.709, 6.005, 10.401], [1.128, 6.03, 10.644], [3.261, 10.345, 7.897], [5.75, 2.627, 9.757], [6.219, 5.391, 11.836], [2.534, 6.249, 9.807], [1.896, 9.815, 10.164], [10.458, 3.917, 13.999], [9.175, 4.836, 8.662], [6.327, 1.685, 5.265], [5.993, 0.391, 6.193], [7.27, 10.386, 10.004], [2.771, 8.931, 11.228], [0.166, 2.249, 5.898], [3.303, 5.57, 6.34], [0.933, 2.609, 13.961], [5.41, 5.811, 7.731], [2.508, 6.942, 6.757], [4.02, 9.979, 11.592], [4.2, 0.922, 12.452], [7.666, 8.978, 9.372], [2.224, 7.022, 8.35], [3.272, 8.268, 6.265], [9.987, 6.098, 7.995], [8.67, 9.215, 6.556], [1.891, 0.118, 5.724], [8.319, 8.049, 10.584], [4.352, 3.371, 7.601], [3.586, 0.585, 13.899], [10.084, 5.055, 5.593], [0.534, 0.724, 6.428], [9.696, 4.289, 10.1], [1.067, 7.062, 6.046], [3.783, 8.558, 15.461], [7.054, 4.066, 11.802], [8.748, 9.251, 8.177], [8.274, 3.358, 5.184], [9.363, 3.619, 7.623], [5.638, 2.512, 8.19], [3.691, 2.305, 11.726], [6.95, 0.07, 13.444], [4.877, 5.406, 12.844], [0.4, 4.654, 11.12], [4.597, 10.316, 5.625], [0.81, 0.624, 8.057], [6.348, 6.304, 8.931], [2.841, 3.079, 10.53], [4.816, 4.859, 14.463], [2.168, 0.381, 8.947], [7.698, 5.417, 8.926], [7.018, 6.681, 12.511], [3.165, 4.667, 9.925], [4.979, 7.573, 16.898], [0.239, 2.138, 16.497], [7.16, 8.922, 20.244], [1.938, 0.942, 23.383], [1.864, 10.019, 19.528], [0.235, 8.976, 20.203], [3.688, 7.34, 23.815], [3.687, 10.147, 23.756], [7.186, 10.149, 23.764], [7.189, 2.091, 23.814], [3.688, 4.898, 23.761], [8.907, 1.553, 19.541], [7.11, 3.693, 20.184], [5.104, 1.368, 19.295], [8.928, 4.945, 21.807], [2.087, 9.481, 17.538], [8.937, 7.666, 22.0], [8.937, 0.944, 23.386], [5.436, 10.193, 21.802], [6.021, 3.876, 14.738], [5.853, 1.02, 12.586], [5.471, 9.906, 19.58], [0.085, 0.23, 18.465], [1.938, 6.192, 23.388], [8.797, 3.535, 18.079], [3.736, 3.999, 20.032], [8.927, 10.193, 21.802], [2.094, 1.501, 19.302], [7.186, 4.9, 23.769], [5.437, 4.944, 21.807], [5.439, 0.943, 23.387], [7.172, 0.149, 18.567], [3.657, 2.558, 18.464], [5.021, 9.426, 17.675], [3.688, 2.088, 23.814], [0.189, 3.529, 22.288], [0.097, 2.3, 18.466], [8.621, 6.86, 17.319], [1.936, 4.94, 21.805], [5.509, 3.648, 18.082], [3.69, 8.778, 22.285], [1.939, 2.414, 21.996], [5.438, 7.665, 22.002], [1.935, 10.189, 21.8], [5.554, 5.039, 19.51], [8.874, 4.798, 19.654], [0.186, 10.148, 23.753], [0.189, 7.34, 23.814], [3.624, 9.105, 20.111], [7.238, 1.83, 16.639], [0.188, 8.777, 22.284], [8.941, 8.841, 17.974], [7.188, 3.534, 22.291], [8.904, 10.011, 19.65], [7.189, 7.342, 23.816], [3.689, 3.529, 22.287], [1.983, 3.803, 17.859], [7.123, 2.19, 18.57], [0.19, 2.089, 23.813], [8.937, 6.194, 23.391], [5.44, 2.416, 22.002], [7.344, 5.997, 18.909], [0.072, 9.463, 16.802], [5.439, 6.193, 23.392], [8.938, 2.417, 22.0], [0.187, 4.898, 23.759], [0.639, 4.917, 15.067], [2.988, 10.412, 15.732], [0.192, 3.783, 20.073], [1.938, 7.663, 21.998], [6.904, 7.897, 16.646], [7.188, 8.783, 22.288], [8.347, 0.829, 13.265], [3.264, 1.73, 16.614], [6.954, 9.127, 12.623], [3.374, 4.298, 14.841], [1.946, 3.319, 15.777], [9.34, 7.897, 13.044], [1.095, 10.229, 15.136], [4.448, 6.41, 18.472], [7.523, 2.003, 10.958], [4.998, 6.336, 15.203], [1.812, 5.499, 19.424], [8.274, 5.505, 16.023], [0.622, 7.152, 14.052], [9.053, 10.334, 15.796], [10.36, 7.576, 16.199], [7.649, 3.68, 15.755], [9.949, 1.269, 14.714], [7.233, 10.06, 16.606], [4.813, 7.998, 13.478], [6.256, 10.109, 14.816]]}, "structure_after_r2SCAN": {"cell_angstrom": [10.5, 10.5, 29.0], "elements": "O Si O O O O O O O O O O O Si Si Si O O Si Si O O O O Si Si O Si Si O Si O Si O O O O Si O Si Si O O O Si O O O O O Si O O O O O O O Si O Si O Si O O Si Si Si Si O O O Hf O O Hf Hf O O O O O O O O O O O O Hf O O O Hf O Hf O O O O O O Hf O Hf O O Hf Hf Hf O O Hf O O O Hf Hf O O O O Hf O Hf Hf O Hf O Hf O Hf O O Hf Hf O O O Hf O O O Hf O O O O Sc O O O Nd O Nd O Nd O O Sc Sc Sc Nd O", "tags": "01100111000100001100110111110001100100111000001010010110000111100011001111121122222111212221111211212221112211212222112211212122112221122211121211111111111111111111", "positions_angstrom": [[9.02, 7.674, 6.065], [7.999, 8.017, 12.148], [3.34, 7.549, 10.546], [6.569, 7.898, 8.675], [5.704, 0.952, 7.717], [2.287, 8.412, 12.665], [10.326, 5.09, 12.543], [2.613, 1.885, 9.448], [7.184, 9.766, 6.127], [5.627, 4.313, 5.499], [6.888, 3.154, 7.384], [1.368, 3.464, 11.132], [9.786, 10.264, 6.025], [10.114, 6.482, 6.403], [3.222, 9.884, 6.345], [6.782, 3.162, 5.756], [9.891, 6.491, 18.596], [8.973, 3.439, 14.231], [4.653, 4.762, 6.765], [9.652, 3.538, 6.04], [5.695, 6.036, 10.393], [1.136, 6.096, 10.571], [3.261, 10.345, 7.897], [5.714, 2.648, 9.752], [6.194, 5.475, 11.847], [2.568, 6.286, 9.794], [1.874, 9.831, 10.168], [10.377, 4.163, 13.905], [9.175, 4.836, 8.662], [6.327, 1.685, 5.265], [5.993, 0.391, 6.193], [7.272, 10.431, 9.978], [2.763, 8.958, 11.219], [0.166, 2.249, 5.898], [3.303, 5.57, 6.34], [0.879, 2.878, 13.852], [5.41, 5.811, 7.731], [2.508, 6.942, 6.757], [3.987, 10.03, 11.61], [4.178, 1.017, 12.402], [7.649, 9.011, 9.362], [2.224, 7.022, 8.35], [3.272, 8.268, 6.265], [9.987, 6.098, 7.995], [8.67, 9.215, 6.556], [1.891, 0.118, 5.724], [8.307, 8.086, 10.572], [4.352, 3.371, 7.601], [3.581, 0.771, 13.866], [10.084, 5.055, 5.593], [0.534, 0.724, 6.428], [9.684, 4.306, 10.101], [1.067, 7.062, 6.046], [3.665, 8.758, 15.313], [6.989, 4.127, 11.836], [8.748, 9.251, 8.177], [8.274, 3.358, 5.184], [9.363, 3.619, 7.623], [5.638, 2.512, 8.19], [3.668, 2.39, 11.685], [6.926, 0.187, 13.31], [4.829, 5.615, 12.827], [0.406, 4.745, 11.069], [4.597, 10.316, 5.625], [0.81, 0.624, 8.057], [6.348, 6.304, 8.931], [2.826, 3.131, 10.48], [4.754, 5.109, 14.453], [2.168, 0.381, 8.947], [7.698, 5.417, 8.926], [7.015, 6.758, 12.513], [3.179, 4.706, 9.887], [4.828, 7.906, 16.79], [0.091, 2.472, 16.346], [6.962, 9.3, 20.071], [1.739, 1.366, 23.212], [1.674, 10.407, 19.409], [0.037, 9.366, 20.042], [3.488, 7.765, 23.644], [3.488, 10.572, 23.584], [6.987, 10.574, 23.592], [6.99, 2.515, 23.643], [3.489, 5.322, 23.59], [8.727, 1.928, 19.364], [6.93, 4.077, 20.018], [4.927, 1.734, 19.149], [8.729, 5.369, 21.636], [1.948, 9.772, 17.454], [8.738, 8.09, 21.828], [8.738, 1.368, 23.214], [5.237, 10.617, 21.631], [5.94, 4.111, 14.733], [5.831, 1.114, 12.446], [5.273, 10.28, 19.408], [-0.072, 0.604, 18.311], [1.739, 6.617, 23.217], [8.618, 3.912, 17.887], [3.546, 4.369, 19.89], [8.728, 10.618, 21.63], [1.921, 1.88, 19.162], [6.986, 5.325, 23.598], [5.238, 5.369, 21.635], [5.24, 1.367, 23.216], [6.979, 0.512, 18.417], [3.492, 2.924, 18.331], [4.769, 9.824, 17.478], [3.488, 2.513, 23.642], [-0.011, 3.953, 22.116], [-0.067, 2.662, 18.292], [8.479, 7.221, 17.144], [1.736, 5.364, 21.634], [5.32, 4.018, 17.94], [3.49, 9.203, 22.113], [1.739, 2.838, 21.825], [5.239, 8.09, 21.831], [1.736, 10.613, 21.629], [5.368, 5.414, 19.354], [8.694, 5.168, 19.478], [-0.014, 10.572, 23.582], [-0.01, 7.765, 23.642], [3.437, 9.504, 19.962], [7.127, 2.156, 16.504], [-0.011, 9.202, 22.112], [8.785, 9.221, 17.799], [6.989, 3.958, 22.119], [8.718, 10.392, 19.48], [6.99, 7.766, 23.645], [3.489, 3.954, 22.116], [1.819, 4.138, 17.703], [6.933, 2.551, 18.404], [-0.01, 2.514, 23.641], [8.737, 6.619, 23.22], [5.241, 2.84, 21.83], [7.164, 6.345, 18.71], [-0.021, 9.792, 16.672], [5.24, 6.618, 23.22], [8.739, 2.842, 21.828], [-0.012, 5.323, 23.587], [0.524, 5.167, 14.982], [2.966, 10.644, 15.701], [0.003, 4.152, 19.909], [1.739, 8.087, 21.827], [6.748, 8.261, 16.574], [6.988, 9.207, 22.116], [8.31, 0.966, 13.077], [3.134, 2.024, 16.518], [6.905, 9.199, 12.578], [3.285, 4.614, 14.808], [1.856, 3.565, 15.654], [9.311, 8.07, 13.028], [1.062, 10.565, 15.065], [4.204, 6.769, 18.362], [7.482, 2.087, 10.93], [4.97, 6.587, 15.171], [1.636, 5.804, 19.256], [8.182, 5.879, 15.826], [0.586, 7.325, 14.015], [8.97, 10.67, 15.648], [10.259, 7.91, 16.072], [7.635, 4.009, 15.652], [9.898, 1.511, 14.532], [7.165, 10.403, 16.472], [4.801, 8.126, 13.396], [6.214, 10.314, 14.691]]}, "notes_on_the_results": {"known_limit": "Where our DFT code holds a lanthanide's 4f shell in the core, it uses pslibrary's PAW files with an added f projector. That projector was set by agreement with VASP, so a repeat in VASP isn't wholly independent. "}, "run_times": ["melt and quench of 2 cells with the learned potential PET-MAD, 64 runs (164 atoms): 2,202 to 6,378 s each on 4 vCPUs (AMD EPYC, Intel Xeon).", "r²SCAN relaxation in our DFT code, 128 runs (164 atoms): 132 to 704 s each on 16 vCPUs (AMD EPYC, Intel Xeon).", "HSE06 single point in our DFT code, 4 runs (164 atoms): 435 to 778 s each on 16 vCPUs (AMD EPYC)."]}